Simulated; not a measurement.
{"series": "On surfaces of AlF₃, a metal atom takes 2 Br in exchange for the surface's halide", "what_changes": "the face or the site", "about": "These values are gathered from the members' own records, and the series may have further members that aren't given here. A pair of members is compared in the methods that have both. The methods disagree on it if two put it in opposite orders, each by more than any stated margin, and it's otherwise too close to tell if one is within that margin. Signs are counted likewise. A percentage is null where the mean size is within the margin. Agreement between methods doesn't show that they're right.", "quantities": [{"quantity": "the energy to take up the last ligand from its acid, in eV", "methods_and_checks": ["A model of a step in thermal atomic layer etching. Materials and reagents are varied systematically, so this pair needn't be a known or workable etch. Each value is the energy of its equation's right side less the left, so a large positive one is a very unfavourable step. What isn't in square brackets is a gas. Each gas is the one written molecule, though some would condense or form dimers, as those of Al and Ga do strongly. Plane-wave PAW DFT, with no zero-point terms. Learned potentials proposed the structures, r²SCAN+rVV10 converged them, and any other method is a single point on those. RPBE has no dispersion term, so can put a state that dispersion binds, as it does a large adsorbed molecule, far too high. This sort missed our check against the temperatures at which chlorosilanes and TiCl₄ begin to etch fluoride powders, which tests only an order. Over 17 cases, the energy of an atom's whole removal from one flat face in r²SCAN+rVV10 put 28 of 38 like pairs (74%) in the measured order, where the mark was 75% and chance gives 50%. Those cases rest on seven slabs, and no other ligand or sort of surface was tested. With two or more ligands on the atom, one search alone can miss a far lower form. "], "members": [{"member": "amorphous AlF₃", "note": "[Al with 1 Br] + HBr → [Al with 2 Br] + HF. Its own record lists a doubt.", "r²SCAN+rVV10": 0.53, "HSE06-D3(BJ)": 0.31, "rev-vdW-DF2": 0.48, "RPBE": 0.55, "ωB97M-V": 0.47}, {"member": "α-AlF₃(01-12) at its fivefold site", "note": "[Al with 1 Br] + HBr → [Al with 2 Br] + HF. With 1 Br, 1 of the surface's own F has gone to a new site, and that state's energy includes this, on which the methods can differ much. By a learned potential, the surface with 2 Br on its Al atom and 2 F fewer is metastable by about 1.0 eV.", "r²SCAN+rVV10": 0.57, "HSE06-D3(BJ)": 0.46, "rev-vdW-DF2": 0.61, "RPBE": 0.91, "ωB97M-V": 0.53}, {"member": "α-AlF₃(01-12) at its sixfold site", "note": "[Al with 1 Br] + HBr → [Al with 2 Br] + HF. By a learned potential, the surface with 2 Br on its Al atom and 2 F fewer is metastable by about 0.7 eV.", "r²SCAN+rVV10": 0.9, "HSE06-D3(BJ)": 0.76, "rev-vdW-DF2": 0.9, "RPBE": 1.23, "ωB97M-V": 0.86}, {"member": "α-AlF₃(01-12) with one added AlF₃ unit", "note": "[Al with 1 Br] + HBr → [Al with 2 Br] + HF. With 2 Br, the Al atom has moved 3.3 Å from its site. By a learned potential, the surface with 2 Br on its Al atom and 2 F fewer is metastable by about 0.3 eV.", "r²SCAN+rVV10": 0.48, "HSE06-D3(BJ)": 0.34, "rev-vdW-DF2": 0.42, "RPBE": 0.57, "ωB97M-V": 0.42}, {"member": "α-AlF₃(11-20)", "note": "[Al with 1 Br] + HBr → [Al with 2 Br] + HF. With 2 Br, a ligand is mainly bonded to a neighbouring Al atom. By a learned potential, the surface with 2 Br on its Al atom and 2 F fewer is metastable by about 0.6 eV.", "r²SCAN+rVV10": 0.79, "HSE06-D3(BJ)": 0.68, "rev-vdW-DF2": 0.81, "RPBE": 1.05, "ωB97M-V": 0.76}], "agreement": {"margin": 0.03, "all methods but RPBE": {"on_each_member's_sign": {"agree": 5, "disagree": 0}, "on_each_pair's_order": {"agree": 9, "disagree": 0, "too_close_to_tell": 1}}, "all methods": {"on_each_member's_sign": {"agree": 5, "disagree": 0}, "on_each_pair's_order": {"agree": 9, "disagree": 0, "too_close_to_tell": 1}}, "HSE06-D3(BJ) against r²SCAN+rVV10": {"on_each_member's_sign": {"agree": 5, "disagree": 0}, "on_each_pair's_order": {"agree": 9, "disagree": 0, "too_close_to_tell": 1}, "mean_difference": -0.144, "mean_absolute_difference_as_percent_of_the_mean_size": 22.0, "mean_absolute_difference_in_changes_between_members_as_percent_of_their_mean_size": 22.7}, "rev-vdW-DF2 against r²SCAN+rVV10": {"on_each_member's_sign": {"agree": 5, "disagree": 0}, "on_each_pair's_order": {"agree": 10, "disagree": 0}, "mean_difference": -0.01, "mean_absolute_difference_as_percent_of_the_mean_size": 5.2, "mean_absolute_difference_in_changes_between_members_as_percent_of_their_mean_size": 24.5}, "ωB97M-V against r²SCAN+rVV10": {"on_each_member's_sign": {"agree": 5, "disagree": 0}, "on_each_pair's_order": {"agree": 10, "disagree": 0}, "mean_difference": -0.046, "mean_absolute_difference_as_percent_of_the_mean_size": 7.0, "mean_absolute_difference_in_changes_between_members_as_percent_of_their_mean_size": 7.3}, "RPBE against r²SCAN+rVV10": {"on_each_member's_sign": {"agree": 5, "disagree": 0}, "on_each_pair's_order": {"agree": 9, "disagree": 0, "too_close_to_tell": 1}, "mean_difference": 0.208, "mean_absolute_difference_as_percent_of_the_mean_size": 31.8, "mean_absolute_difference_in_changes_between_members_as_percent_of_their_mean_size": 80.0}}}, {"quantity": "the energy for the atom to leave with its ligands, in eV", "methods_and_checks": ["A model of a step in thermal atomic layer etching. Materials and reagents are varied systematically, so this pair needn't be a known or workable etch. Each value is the energy of its equation's right side less the left, so a large positive one is a very unfavourable step. What isn't in square brackets is a gas. Each gas is the one written molecule, though some would condense or form dimers, as those of Al and Ga do strongly. Plane-wave PAW DFT, with no zero-point terms. Learned potentials proposed the structures, r²SCAN+rVV10 converged them, and any other method is a single point on those. RPBE has no dispersion term, so can put a state that dispersion binds, as it does a large adsorbed molecule, far too high. This sort missed our check against the temperatures at which chlorosilanes and TiCl₄ begin to etch fluoride powders, which tests only an order. Over 17 cases, the energy of an atom's whole removal from one flat face in r²SCAN+rVV10 put 28 of 38 like pairs (74%) in the measured order, where the mark was 75% and chance gives 50%. Those cases rest on seven slabs, and no other ligand or sort of surface was tested. With two or more ligands on the atom, one search alone can miss a far lower form. "], "members": [{"member": "amorphous AlF₃", "note": "[Al with 2 Br] → [vacancy] + AlFBr₂. Its own record lists a doubt.", "r²SCAN+rVV10": 3.94, "HSE06-D3(BJ)": 3.65, "rev-vdW-DF2": 3.33, "RPBE": 1.9, "ωB97M-V": 3.84}, {"member": "α-AlF₃(01-12) at its fivefold site", "note": "[Al with 2 Br] → [vacancy] + AlFBr₂. By a learned potential, the surface with 2 Br on its Al atom and 2 F fewer is metastable by about 1.0 eV. In r²SCAN+rVV10 the vacancy can heal by 0.7 eV.", "r²SCAN+rVV10": 4.51, "HSE06-D3(BJ)": 4.08, "rev-vdW-DF2": 3.62, "RPBE": 1.48, "ωB97M-V": 4.38}, {"member": "α-AlF₃(01-12) at its sixfold site", "note": "[Al with 2 Br] → [vacancy] + AlFBr₂. By a learned potential, the surface with 2 Br on its Al atom and 2 F fewer is metastable by about 0.7 eV. In r²SCAN+rVV10 the vacancy can heal by 0.8 eV.", "r²SCAN+rVV10": 4.92, "HSE06-D3(BJ)": 4.57, "rev-vdW-DF2": 4.02, "RPBE": 2.0, "ωB97M-V": 4.77}, {"member": "α-AlF₃(01-12) with one added AlF₃ unit", "note": "[Al with 2 Br] → [vacancy] + AlFBr₂. With 2 Br, the Al atom has moved 3.3 Å from its site. By a learned potential, the surface with 2 Br on its Al atom and 2 F fewer is metastable by about 0.3 eV.", "r²SCAN+rVV10": 3.11, "HSE06-D3(BJ)": 2.89, "rev-vdW-DF2": 2.56, "RPBE": 1.3, "ωB97M-V": 3.01}, {"member": "α-AlF₃(11-20)", "note": "[Al with 2 Br] → [vacancy] + AlFBr₂. With 2 Br, a ligand is mainly bonded to a neighbouring Al atom. By a learned potential, the surface with 2 Br on its Al atom and 2 F fewer is metastable by about 0.6 eV. In r²SCAN+rVV10 the vacancy can heal by 0.9 eV.", "r²SCAN+rVV10": 3.66, "HSE06-D3(BJ)": 3.35, "rev-vdW-DF2": 2.91, "RPBE": 1.15, "ωB97M-V": 3.5}], "agreement": {"margin": 0.03, "all methods but RPBE": {"on_each_member's_sign": {"agree": 5, "disagree": 0}, "on_each_pair's_order": {"agree": 10, "disagree": 0}}, "all methods": {"on_each_member's_sign": {"agree": 5, "disagree": 0}, "on_each_pair's_order": {"agree": 8, "disagree": 2}}, "HSE06-D3(BJ) against r²SCAN+rVV10": {"on_each_member's_sign": {"agree": 5, "disagree": 0}, "on_each_pair's_order": {"agree": 10, "disagree": 0}, "mean_difference": -0.32, "mean_absolute_difference_as_percent_of_the_mean_size": 7.9, "mean_absolute_difference_in_changes_between_members_as_percent_of_their_mean_size": 10.7}, "rev-vdW-DF2 against r²SCAN+rVV10": {"on_each_member's_sign": {"agree": 5, "disagree": 0}, "on_each_pair's_order": {"agree": 10, "disagree": 0}, "mean_difference": -0.74, "mean_absolute_difference_as_percent_of_the_mean_size": 18.4, "mean_absolute_difference_in_changes_between_members_as_percent_of_their_mean_size": 21.9}, "ωB97M-V against r²SCAN+rVV10": {"on_each_member's_sign": {"agree": 5, "disagree": 0}, "on_each_pair's_order": {"agree": 10, "disagree": 0}, "mean_difference": -0.128, "mean_absolute_difference_as_percent_of_the_mean_size": 3.2, "mean_absolute_difference_in_changes_between_members_as_percent_of_their_mean_size": 3.8}, "RPBE against r²SCAN+rVV10": {"on_each_member's_sign": {"agree": 5, "disagree": 0}, "on_each_pair's_order": {"agree": 8, "disagree": 2}, "mean_difference": -2.46, "mean_absolute_difference_as_percent_of_the_mean_size": 61.1, "mean_absolute_difference_in_changes_between_members_as_percent_of_their_mean_size": 74.3}}}, {"quantity": "the energy of the whole removal from this site, in eV", "methods_and_checks": ["A model of a step in thermal atomic layer etching. Materials and reagents are varied systematically, so this pair needn't be a known or workable etch. Each value is the energy of its equation's right side less the left, so a large positive one is a very unfavourable step. What isn't in square brackets is a gas. Each gas is the one written molecule, though some would condense or form dimers, as those of Al and Ga do strongly. Plane-wave PAW DFT, with no zero-point terms. Learned potentials proposed the structures, r²SCAN+rVV10 converged them, and any other method is a single point on those. RPBE has no dispersion term, so can put a state that dispersion binds, as it does a large adsorbed molecule, far too high. This sort missed our check against the temperatures at which chlorosilanes and TiCl₄ begin to etch fluoride powders, which tests only an order. Over 17 cases, the energy of an atom's whole removal from one flat face in r²SCAN+rVV10 put 28 of 38 like pairs (74%) in the measured order, where the mark was 75% and chance gives 50%. Those cases rest on seven slabs, and no other ligand or sort of surface was tested. With two or more ligands on the atom, one search alone can miss a far lower form. "], "members": [{"member": "amorphous AlF₃", "note": "[surface] + 2 HBr → [vacancy] + AlFBr₂ + 2 HF. Its own record lists a doubt.", "r²SCAN+rVV10": 4.83, "HSE06-D3(BJ)": 4.2, "rev-vdW-DF2": 4.18, "RPBE": 2.82, "ωB97M-V": 4.63}, {"member": "α-AlF₃(01-12) at its fivefold site", "note": "[surface] + 2 HBr → [vacancy] + AlFBr₂ + 2 HF. In r²SCAN+rVV10 the vacancy can heal by 0.7 eV.", "r²SCAN+rVV10": 6.13, "HSE06-D3(BJ)": 5.5, "rev-vdW-DF2": 5.25, "RPBE": 3.63, "ωB97M-V": 5.9}, {"member": "α-AlF₃(01-12) at its sixfold site", "note": "[surface] + 2 HBr → [vacancy] + AlFBr₂ + 2 HF. In r²SCAN+rVV10 the vacancy can heal by 0.8 eV.", "r²SCAN+rVV10": 6.2, "HSE06-D3(BJ)": 5.57, "rev-vdW-DF2": 5.3, "RPBE": 3.71, "ωB97M-V": 5.96}, {"member": "α-AlF₃(01-12) with one added AlF₃ unit", "note": "[surface] + 2 HBr → [vacancy] + AlFBr₂ + 2 HF.", "r²SCAN+rVV10": 3.95, "HSE06-D3(BJ)": 3.46, "rev-vdW-DF2": 3.34, "RPBE": 2.2, "ωB97M-V": 3.75}, {"member": "α-AlF₃(11-20)", "note": "[surface] + 2 HBr → [vacancy] + AlFBr₂ + 2 HF. In r²SCAN+rVV10 the vacancy can heal by 0.9 eV.", "r²SCAN+rVV10": 4.72, "HSE06-D3(BJ)": 4.18, "rev-vdW-DF2": 4.01, "RPBE": 2.62, "ωB97M-V": 4.49}], "agreement": {"margin": 0.03, "all methods but RPBE": {"on_each_member's_sign": {"agree": 5, "disagree": 0}, "on_each_pair's_order": {"agree": 9, "disagree": 0, "too_close_to_tell": 1}}, "all methods": {"on_each_member's_sign": {"agree": 5, "disagree": 0}, "on_each_pair's_order": {"agree": 9, "disagree": 0, "too_close_to_tell": 1}}, "HSE06-D3(BJ) against r²SCAN+rVV10": {"on_each_member's_sign": {"agree": 5, "disagree": 0}, "on_each_pair's_order": {"agree": 9, "disagree": 0, "too_close_to_tell": 1}, "mean_difference": -0.584, "mean_absolute_difference_as_percent_of_the_mean_size": 11.3, "mean_absolute_difference_in_changes_between_members_as_percent_of_their_mean_size": 6.3}, "rev-vdW-DF2 against r²SCAN+rVV10": {"on_each_member's_sign": {"agree": 5, "disagree": 0}, "on_each_pair's_order": {"agree": 10, "disagree": 0}, "mean_difference": -0.75, "mean_absolute_difference_as_percent_of_the_mean_size": 14.5, "mean_absolute_difference_in_changes_between_members_as_percent_of_their_mean_size": 13.7}, "ωB97M-V against r²SCAN+rVV10": {"on_each_member's_sign": {"agree": 5, "disagree": 0}, "on_each_pair's_order": {"agree": 10, "disagree": 0}, "mean_difference": -0.22, "mean_absolute_difference_as_percent_of_the_mean_size": 4.3, "mean_absolute_difference_in_changes_between_members_as_percent_of_their_mean_size": 1.9}, "RPBE against r²SCAN+rVV10": {"on_each_member's_sign": {"agree": 5, "disagree": 0}, "on_each_pair's_order": {"agree": 10, "disagree": 0}, "mean_difference": -2.17, "mean_absolute_difference_as_percent_of_the_mean_size": 42.0, "mean_absolute_difference_in_changes_between_members_as_percent_of_their_mean_size": 33.5}}}, {"quantity": "the energy to take up the last ligand from another reagent, in eV", "methods_and_checks": ["A model of a step in thermal atomic layer etching. Materials and reagents are varied systematically, so this pair needn't be a known or workable etch. Each value is the energy of its equation's right side less the left, so a large positive one is a very unfavourable step. What isn't in square brackets is a gas. Each gas is the one written molecule, though some would condense or form dimers, as those of Al and Ga do strongly. Plane-wave PAW DFT, with no zero-point terms. Learned potentials proposed the structures, r²SCAN+rVV10 converged them, and any other method is a single point on those. RPBE has no dispersion term, so can put a state that dispersion binds, as it does a large adsorbed molecule, far too high. This sort missed our check against the temperatures at which chlorosilanes and TiCl₄ begin to etch fluoride powders, which tests only an order. Over 17 cases, the energy of an atom's whole removal from one flat face in r²SCAN+rVV10 put 28 of 38 like pairs (74%) in the measured order, where the mark was 75% and chance gives 50%. Those cases rest on seven slabs, and no other ligand or sort of surface was tested. With two or more ligands on the atom, one search alone can miss a far lower form. "], "members": [{"member": "amorphous AlF₃", "note": "[Al with 1 Br] + SiBr₄ → [Al with 2 Br] + SiFBr₃. Its own record lists a doubt.", "r²SCAN+rVV10": -0.02, "HSE06-D3(BJ)": -0.09, "rev-vdW-DF2": 0.0, "RPBE": 0.09, "ωB97M-V": -0.07}, {"member": "α-AlF₃(01-12) at its fivefold site", "note": "[Al with 1 Br] + SiBr₄ → [Al with 2 Br] + SiFBr₃. With 1 Br, 1 of the surface's own F has gone to a new site, and that state's energy includes this, on which the methods can differ much. By a learned potential, the surface with 2 Br on its Al atom and 2 F fewer is metastable by about 1.0 eV.", "r²SCAN+rVV10": 0.03, "HSE06-D3(BJ)": 0.06, "rev-vdW-DF2": 0.13, "RPBE": 0.45, "ωB97M-V": -0.01}, {"member": "α-AlF₃(01-12) at its sixfold site", "note": "[Al with 1 Br] + SiBr₄ → [Al with 2 Br] + SiFBr₃. By a learned potential, the surface with 2 Br on its Al atom and 2 F fewer is metastable by about 0.7 eV.", "r²SCAN+rVV10": 0.35, "HSE06-D3(BJ)": 0.36, "rev-vdW-DF2": 0.42, "RPBE": 0.77, "ωB97M-V": 0.32}, {"member": "α-AlF₃(01-12) with one added AlF₃ unit", "note": "[Al with 1 Br] + SiBr₄ → [Al with 2 Br] + SiFBr₃. With 2 Br, the Al atom has moved 3.3 Å from its site. By a learned potential, the surface with 2 Br on its Al atom and 2 F fewer is metastable by about 0.3 eV.", "r²SCAN+rVV10": -0.06, "HSE06-D3(BJ)": -0.07, "rev-vdW-DF2": -0.06, "RPBE": 0.11, "ωB97M-V": -0.11}, {"member": "α-AlF₃(11-20)", "note": "[Al with 1 Br] + SiBr₄ → [Al with 2 Br] + SiFBr₃. With 2 Br, a ligand is mainly bonded to a neighbouring Al atom. By a learned potential, the surface with 2 Br on its Al atom and 2 F fewer is metastable by about 0.6 eV.", "r²SCAN+rVV10": 0.24, "HSE06-D3(BJ)": 0.28, "rev-vdW-DF2": 0.33, "RPBE": 0.6, "ωB97M-V": 0.23}], "agreement": {"margin": 0.03, "all methods but RPBE": {"on_each_member's_sign": {"agree": 3, "disagree": 0, "too_close_to_tell": 2}, "on_each_pair's_order": {"agree": 9, "disagree": 0, "too_close_to_tell": 1}}, "all methods": {"on_each_member's_sign": {"agree": 2, "disagree": 2, "too_close_to_tell": 1}, "on_each_pair's_order": {"agree": 9, "disagree": 0, "too_close_to_tell": 1}}, "HSE06-D3(BJ) against r²SCAN+rVV10": {"on_each_member's_sign": {"agree": 3, "disagree": 0, "too_close_to_tell": 2}, "on_each_pair's_order": {"agree": 9, "disagree": 0, "too_close_to_tell": 1}, "mean_difference": 0.0, "mean_absolute_difference_as_percent_of_the_mean_size": 22.9, "mean_absolute_difference_in_changes_between_members_as_percent_of_their_mean_size": 24.1}, "rev-vdW-DF2 against r²SCAN+rVV10": {"on_each_member's_sign": {"agree": 3, "disagree": 0, "too_close_to_tell": 2}, "on_each_pair's_order": {"agree": 10, "disagree": 0}, "mean_difference": 0.056, "mean_absolute_difference_as_percent_of_the_mean_size": 40.0, "mean_absolute_difference_in_changes_between_members_as_percent_of_their_mean_size": 25.0}, "ωB97M-V against r²SCAN+rVV10": {"on_each_member's_sign": {"agree": 3, "disagree": 0, "too_close_to_tell": 2}, "on_each_pair's_order": {"agree": 10, "disagree": 0}, "mean_difference": -0.036, "mean_absolute_difference_as_percent_of_the_mean_size": 25.7, "mean_absolute_difference_in_changes_between_members_as_percent_of_their_mean_size": 9.3}, "RPBE against r²SCAN+rVV10": {"on_each_member's_sign": {"agree": 2, "disagree": 1, "too_close_to_tell": 2}, "on_each_pair's_order": {"agree": 9, "disagree": 0, "too_close_to_tell": 1}, "mean_difference": 0.296, "mean_absolute_difference_as_percent_of_the_mean_size": 211.4, "mean_absolute_difference_in_changes_between_members_as_percent_of_their_mean_size": 80.6}}}, {"quantity": "the energy of the whole removal from this site by that reagent, in eV", "methods_and_checks": ["A model of a step in thermal atomic layer etching. Materials and reagents are varied systematically, so this pair needn't be a known or workable etch. Each value is the energy of its equation's right side less the left, so a large positive one is a very unfavourable step. What isn't in square brackets is a gas. Each gas is the one written molecule, though some would condense or form dimers, as those of Al and Ga do strongly. Plane-wave PAW DFT, with no zero-point terms. Learned potentials proposed the structures, r²SCAN+rVV10 converged them, and any other method is a single point on those. RPBE has no dispersion term, so can put a state that dispersion binds, as it does a large adsorbed molecule, far too high. This sort missed our check against the temperatures at which chlorosilanes and TiCl₄ begin to etch fluoride powders, which tests only an order. Over 17 cases, the energy of an atom's whole removal from one flat face in r²SCAN+rVV10 put 28 of 38 like pairs (74%) in the measured order, where the mark was 75% and chance gives 50%. Those cases rest on seven slabs, and no other ligand or sort of surface was tested. With two or more ligands on the atom, one search alone can miss a far lower form. "], "members": [{"member": "amorphous AlF₃", "note": "[surface] + 2 SiBr₄ → [vacancy] + AlFBr₂ + 2 SiFBr₃. Its own record lists a doubt.", "r²SCAN+rVV10": 3.73, "HSE06-D3(BJ)": 3.39, "rev-vdW-DF2": 3.22, "RPBE": 1.9, "ωB97M-V": 3.56}, {"member": "α-AlF₃(01-12) at its fivefold site", "note": "[surface] + 2 SiBr₄ → [vacancy] + AlFBr₂ + 2 SiFBr₃. In r²SCAN+rVV10 the vacancy can heal by 0.7 eV.", "r²SCAN+rVV10": 5.04, "HSE06-D3(BJ)": 4.69, "rev-vdW-DF2": 4.29, "RPBE": 2.71, "ωB97M-V": 4.83}, {"member": "α-AlF₃(01-12) at its sixfold site", "note": "[surface] + 2 SiBr₄ → [vacancy] + AlFBr₂ + 2 SiFBr₃. In r²SCAN+rVV10 the vacancy can heal by 0.8 eV.", "r²SCAN+rVV10": 5.1, "HSE06-D3(BJ)": 4.76, "rev-vdW-DF2": 4.34, "RPBE": 2.79, "ωB97M-V": 4.89}, {"member": "α-AlF₃(01-12) with one added AlF₃ unit", "note": "[surface] + 2 SiBr₄ → [vacancy] + AlFBr₂ + 2 SiFBr₃.", "r²SCAN+rVV10": 2.85, "HSE06-D3(BJ)": 2.65, "rev-vdW-DF2": 2.38, "RPBE": 1.29, "ωB97M-V": 2.68}, {"member": "α-AlF₃(11-20)", "note": "[surface] + 2 SiBr₄ → [vacancy] + AlFBr₂ + 2 SiFBr₃. In r²SCAN+rVV10 the vacancy can heal by 0.9 eV.", "r²SCAN+rVV10": 3.62, "HSE06-D3(BJ)": 3.37, "rev-vdW-DF2": 3.05, "RPBE": 1.71, "ωB97M-V": 3.42}], "agreement": {"margin": 0.03, "all methods but RPBE": {"on_each_member's_sign": {"agree": 5, "disagree": 0}, "on_each_pair's_order": {"agree": 9, "disagree": 0, "too_close_to_tell": 1}}, "all methods": {"on_each_member's_sign": {"agree": 5, "disagree": 0}, "on_each_pair's_order": {"agree": 9, "disagree": 0, "too_close_to_tell": 1}}, "HSE06-D3(BJ) against r²SCAN+rVV10": {"on_each_member's_sign": {"agree": 5, "disagree": 0}, "on_each_pair's_order": {"agree": 9, "disagree": 0, "too_close_to_tell": 1}, "mean_difference": -0.296, "mean_absolute_difference_as_percent_of_the_mean_size": 7.3, "mean_absolute_difference_in_changes_between_members_as_percent_of_their_mean_size": 6.6}, "rev-vdW-DF2 against r²SCAN+rVV10": {"on_each_member's_sign": {"agree": 5, "disagree": 0}, "on_each_pair's_order": {"agree": 10, "disagree": 0}, "mean_difference": -0.612, "mean_absolute_difference_as_percent_of_the_mean_size": 15.0, "mean_absolute_difference_in_changes_between_members_as_percent_of_their_mean_size": 13.9}, "ωB97M-V against r²SCAN+rVV10": {"on_each_member's_sign": {"agree": 5, "disagree": 0}, "on_each_pair's_order": {"agree": 10, "disagree": 0}, "mean_difference": -0.192, "mean_absolute_difference_as_percent_of_the_mean_size": 4.7, "mean_absolute_difference_in_changes_between_members_as_percent_of_their_mean_size": 2.0}, "RPBE against r²SCAN+rVV10": {"on_each_member's_sign": {"agree": 5, "disagree": 0}, "on_each_pair's_order": {"agree": 10, "disagree": 0}, "mean_difference": -1.99, "mean_absolute_difference_as_percent_of_the_mean_size": 48.9, "mean_absolute_difference_in_changes_between_members_as_percent_of_their_mean_size": 34.1}}}]}